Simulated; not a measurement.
{"material": "amorphous Ge₁₃Sb₉Te₇₁Se₇", "nominal_atomic_percent": {"Ge": 13.0, "Sb": 9.0, "Se": 7.0, "Te": 71.0}, "how_its_cells_were_made": "A learned potential (a NEP) cooled 6 melts of about 100 atoms (starting temperature 1200 K) at 0.7 K/ps, under 0.3 GPa, and another, PET-MAD, annealed them. VASP, in r²SCAN+rVV10 without spin, then relaxed each glass's atoms and volume at 0 K. The melts were cooled under a load, which was chosen to bring six trial glasses near their measured densities. So fast a quench leaves more disorder than a real glass has, and the composition may really crystallise or unmix.", "cell": "Number 5 of 6. One cell's values scatter about the glass's.", "atoms_in_the_cell": {"Ge": 13, "Sb": 8, "Se": 7, "Te": 70}, "structure": {"method": "A learned potential's quench, last relaxed in r²SCAN+rVV10 by our DFT code.", "cubic_cell_side_angstrom": 15.249, "positions_angstrom": {"Ge": [[4.18, 8.84, 6.63], [10.66, 10.89, 14.47], [6.5, 13.59, 10.52], [12.84, 2.02, 14.07], [14.94, 10.46, 6.91], [14.19, 14.98, 11.36], [3.59, 13.86, 12.55], [12.11, 12.22, 10.24], [9.94, 4.98, 7.86], [6.85, 5.92, 12.92], [5.61, 7.86, 9.68], [5.86, 2.24, 11.64], [8.83, 7.66, 0.1]], "Sb": [[13.58, 7.33, 7.23], [6.59, 12.43, 14.73], [2.77, 12.31, 0.64], [14.98, 3.57, 6.64], [1.15, 3.45, 11.93], [2.08, 4.12, 3.32], [9.35, 3.19, 14.7], [12.33, 4.29, 10.73]], "Se": [[12.07, 14.6, 10.32], [9.3, 6.3, 13.5], [1.73, 12.46, 13.52], [2.72, 9.92, 5.11], [8.46, 9.94, 14.61], [14.41, 5.12, 4.67], [6.87, 8.1, 11.62]], "Te": [[7.2, 1.67, 7.43], [2.4, 3.04, 5.91], [7.07, 4.97, 4.53], [7.29, 4.59, 7.51], [3.25, 7.05, 13.69], [14.1, 9.21, 0.57], [1.45, 6.34, 0.4], [7.02, 12.94, 2.48], [11.68, 9.37, 12.65], [2.19, 1.45, 13.66], [4.84, 11.41, 3.68], [11.84, 4.45, 4.38], [8.34, 12.85, 8.85], [0.68, 13.25, 10.48], [1.56, 12.27, 6.6], [11.48, 2.96, 8.33], [1.63, 8.83, 12.31], [11.63, 8.85, 8.69], [10.34, 6.37, 10.03], [4.46, 3.09, 13.66], [13.74, 9.14, 5.02], [14.83, 1.76, 2.9], [3.63, 15.04, 5.44], [14.36, 15.1, 13.95], [9.71, 11.25, 10.74], [13.75, 11.09, 11.87], [3.66, 6.24, 6.73], [8.26, 0.75, 0.65], [14.85, 5.61, 9.87], [4.58, 14.41, 15.2], [1.23, 14.93, 2.24], [13.79, 12.93, 4.34], [0.24, 14.38, 7.92], [6.51, 7.3, 1.16], [14.36, 13.11, 1.67], [11.99, 10.69, 1.51], [11.76, 2.98, 1.01], [12.82, 6.65, 0.73], [4.78, 10.34, 0.11], [1.82, 8.04, 2.56], [9.54, 1.5, 5.95], [10.74, 1.92, 12.52], [3.99, 5.85, 9.63], [5.35, 1.74, 4.5], [14.01, 1.13, 5.48], [14.68, 2.0, 10.17], [3.86, 6.45, 3.67], [9.74, 11.57, 5.22], [4.43, 1.93, 9.44], [10.37, 13.31, 13.55], [5.41, 11.71, 12.01], [7.59, 7.82, 7.87], [7.16, 0.07, 12.34], [4.24, 9.98, 8.99], [5.28, 12.91, 6.01], [11.22, 13.84, 4.69], [4.49, 14.4, 9.06], [12.55, 11.47, 7.73], [14.32, 4.14, 13.72], [8.85, 10.89, 2.72], [10.51, 14.48, 0.83], [10.63, 6.44, 5.78], [14.72, 7.2, 12.18], [10.52, 7.2, 2.03], [0.57, 8.62, 8.42], [6.59, 9.16, 5.62], [6.87, 4.61, 1.51], [3.86, 2.25, 2.19], [8.89, 3.04, 3.7], [7.78, 3.94, 11.22]]}}, "density": {"method": "The volume that VASP's r²SCAN+rVV10 gave after the learned potential's quench.", "known_error": "It was about 4% under the measured density in 32 chalcogenide glasses and films.", "g_per_cm3": 5.34}, "thermal_conductivity": {"method": "Calculated by the harmonic theory of Allen and Feldman, in r²SCAN+rVV10 without spin, by our plane-wave PAW DFT code. That relaxed the cell's atoms again at its volume, to 0.003 eV/Å, and found its force constants by perturbation theory, at 300 eV and Γ. They were interpolated to 4×4×4 wavevectors, with the long-ranged forces of the Born charges. A mode's diffusivity sums its couplings to the others by the heat flux, and we gave that sum's delta function a Gaussian's standard deviation of 0.27 meV, which is four spacings of the lower half of the modes. The modes have Bose–Einstein statistics, and the structure is frozen at every temperature. Anharmonicity, the long free paths of sound waves, any electrons' heat and a film's interfaces are left out.", "known_error": "It usually reads low, and it failed its check on changes. For about 35 chalcogenide glasses and films at room temperature, it gave a median of about 0.75 of the measured value, and 0.6 to 1.15 for eight in ten. Most bulk selenides read about 0.7, as did Ge₂Sb₂Te₅, the best-measured film, while one laboratory's films and two Te-rich glasses mostly read high. It followed the changes among bulk Ge–Ga–Se glasses, but among like tellurides it did worse than assuming none. Other temperatures are unchecked, and many such glasses soften or crystallise below 600 K.", "at_300_k_w_per_m_k": 0.11, "along_x_y_and_z_at_300_k_w_per_m_k": [0.104, 0.114, 0.111], "by_temperature_w_per_m_k": {"100 K": 0.104, "150 K": 0.107, "200 K": 0.109, "250 K": 0.109, "300 K": 0.11, "400 K": 0.11, "500 K": 0.11, "600 K": 0.11}}, "dielectric_response": {"method": "Perturbation theory in r²SCAN+rVV10 by our DFT code, on one shifted k-point, with the ions' part from the harmonic modes at Γ. One soft mode can dominate that part in a cell.", "known_error": "These weren't checked against measurements, and defect levels in a quenched cell's gap can inflate them. In 99 chalcogenide cells the electronic constant was a median 6% above that of a method in VASP, and the static one 9%. In this cell, the program warned that the k-points may be too few for this response.", "electronic_dielectric_constant": 13.6, "static_dielectric_constant": 27.3, "mean_born_charges_e": {"Ge": 2.27, "Sb": 2.87, "Se": -2.53, "Te": -0.5}}, "run_times": ["r²SCAN+rVV10 relaxation, perturbation theory with a field and Allen–Feldman sums in our DFT code (98 atoms): 3,415 s on 16 vCPUs (AMD EPYC)."]}